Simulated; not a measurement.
{"formula": "BaSi2O2N2", "space_group": "Cmc2_1", "property": "second-order optical susceptibility", "method": {"name": "r²SCAN perturbation theory to third order, for the electrons at low frequency with the ions held", "program": "The DFT code for the response for the crystal's structure, with our own scripts for the figures over directions", "known_error": "In our tests on 17 crystals with gaps over 1.5 eV in r²SCAN, a main entry was typically 15% from the one measured with infrared light and at worst 3 times it, in NaNO₂, and small entries were far rougher."}, "notes": ["The response has local fields but no excitons, and keeps r²SCAN's own gap, which is about 3.6 eV on its k-mesh, though a mesh can miss the band edges.", "d is half of χ⁽²⁾, in Voigt's notation with x, y and z along a, b and c. Symmetry, and Kleinman's at low frequency, gives the entries that aren't listed, and all change sign in the inverted crystal.", "A powder's d is Kurtz and Perry's root mean square over orientations, which ignores phase matching. The largest d is a size, without its sign.", "A direction in square brackets is a lattice vector's.", "The remaining notes are on the crystal's structure and ground state.", "The gap in r²SCAN is typically 20 to 30% too narrow, by our tests."], "structure": {"cell": {"a": 14.407, "b": 5.333, "c": 4.834}, "sites": [["Ba", "4a", 0, 0.2442, 0], ["Si", "8b", 0.1999, 0.3386, 0.4469], ["O", "8b", 0.0932, 0.2618, 0.5014], ["N", "8b", 0.2207, 0.3676, 0.0927]], "relaxed_in": "r²SCAN", "starting_structure": "a calculated one from the Alexandria database"}, "values": {"powder_d_pm_per_V": 1.09, "largest_d_with_pump_and_harmonic_polarised_alike_pm_per_V": 1.66, "light_polarised_for_that_d": "along [102]", "d_pm_per_V": {"d31": 1.54, "d33": -0.69, "d32": 0.63}, "refractive_indices_for_light_polarised": {"along a": 1.879, "along b": 1.885, "along c": 1.928}, "miller_ratio_pm_per_V": 0.062}, "ground_state": {"method": "r²SCAN", "program": "dft", "energy_above_hull_meV_per_atom": 0, "magnetic_order": "none"}, "notes_on_the_results": {"notes": ["Miller's ratio is the powder's d over the cube of the mean linear susceptibility. The run bounds its own numerical error at 0.01 pm/V in an entry of d, which leaves out the errors of the cutoff and the PAW data.", "The structure was relaxed with older ones."]}, "run_times": {"this_property": ["r²SCAN DFPT Raman tensors and χ⁽²⁾ with their ground state (14 atoms, 36 k-points, further k-points of its own for the field's response): 1.9 min on 16 vCPUs (Intel Xeon)."]}}